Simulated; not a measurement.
{"formula": "Cu2GaAlS4", "space_group": "I-4", "property": "lattice thermal conductivity", "of": {"temperature_K": 300}, "method": {"name": "the phonons' Boltzmann equation with three-phonon, four-phonon and isotope scattering, and wave-like tunnelling between branches, on forces from r²SCAN", "program": "The DFT code, phono3py 4.13 and FourPhonon 1.3, with our own scripts for the force constants", "known_error": "In our test of r²SCAN near 300 K on 44 crystals that are bonded in three dimensions, it lay typically 13% above single crystals' measured values and 50% above polycrystals', and one in ten was off by a factor of 2."}, "notes": ["Ga and Al are ordered here on sites with like surroundings, over which a real sample may mix them at random. The conductivity is the ordered model's. Scattering by disorder is left out, so the disordered alloy's may be several times lower, above all where it mixes unlike masses.", "The conductivity is a mean over directions, for the perfect lattice as it is at 0 K, whether or not that survives to this temperature.", "The force constants were fitted to the forces in 178 randomly displaced supercells, with Born charges found by perturbation theory with r²SCAN.", "The strongest bonds set the cubic forces' share, which says little of a loosely held atom.", "The carriers' medians are weighted by the heat that each mode carries, and that of the free path needn't be the product of the other two. These medians follow whichever modes still carry the heat, so more scattering can raise them.", "Branches are counted from the lowest at each wavevector.", "The phonons' mesh has 1,210 wavevectors, and a listed mode's share of the heat is that of all its equivalent wavevectors together. The modes nearest Γ also stand for the longer waves that the mesh misses, so their shares, and those of the lowest frequencies, depend on the mesh.", "Tunnelling between branches is in the conductivity, and is left out of the shares of the heat and of the medians.", "The grains' walls are taken to scatter every phonon.", "An element's sites are numbered in the order in which the structure lists them.", "Wavevectors q are in the reciprocal axes of the conventional cell.", "The remaining notes are on the crystal's structure and ground state.", "r²SCAN puts Cu's and Ag's filled d levels too high, so such a compound's gap is typically 0.6 to 1.1 eV too narrow, and can close."], "structure": {"cell": {"a": 5.308, "c": 10.49}, "sites": [["Cu", "2a", 0, 0, 0], ["Cu", "2c", 0, 0.5, 0.25], ["Ga", "2b", 0, 0, 0.5], ["Al", "2d", 0, 0.5, 0.75], ["S", "8g", 0.2466, 0.2521, 0.626]], "relaxed_in": "r²SCAN", "starting_structure": "a calculated one from the Materials Project"}, "values": {"conductivity_W_per_m_K": 8.2, "conductivity_by_axis_W_per_m_K": {"a": 8.3, "b": 8.3, "c": 8.0}, "isotopically_pure_conductivity_W_per_m_K": 8.2, "conductivity_in_100_nm_grains_W_per_m_K": 2.7, "frequency_below_which_heat_is_carried_in_100_nm_grains_cm-1": {"50%": 51, "90%": 95}, "percent_of_heat_by_the_lowest_three_branches_in_100_nm_grains": 87, "lattice_thermal_diffusivity_mm2_per_s": 4.1, "isochoric_heat_capacity_MJ_per_m3_K": 1.98, "heat_carriers": {"median_free_path_nm": 290, "median_speed_km_per_s": 3.1, "median_lifetime_ps": 94, "percent_of_heat_capacity_that_carries_half_the_heat": 0.26}, "frequency_below_which_heat_is_carried_cm-1": {"50%": 35, "90%": 63}, "percent_of_heat_by_frequency_cm-1": {"0 to 20": 7, "20 to 30": 24, "30 to 40": 31, "40 to 50": 13, "50 to 60": 13, "60 to 70": 6, "70 to 80": 2, "over 80": 4}, "percent_of_heat_by_branch": {"1": 42, "2": 36, "3": 18, "4": 0, "5": 1, "6": 0, "7 to 24": 3}, "modes_that_carry_the_most_heat": [{"branch": 2, "at": "q = (1/11, 0, 0)", "equivalent_wavevectors": 4, "frequency_cm-1": 21, "speed_km_per_s": 3.5, "lifetime_ps": 330, "percent_of_heat": 8.0}, {"branch": 3, "at": "q = (1/11, 0, 0)", "equivalent_wavevectors": 4, "frequency_cm-1": 31, "speed_km_per_s": 5.4, "lifetime_ps": 120, "percent_of_heat": 6.6}, {"branch": 1, "at": "q = (1/11, 0, 1/5)", "equivalent_wavevectors": 8, "frequency_cm-1": 20, "speed_km_per_s": 2.4, "lifetime_ps": 240, "percent_of_heat": 4.9}, {"branch": 2, "at": "q = (1/11, 0, 1/5)", "equivalent_wavevectors": 8, "frequency_cm-1": 31, "speed_km_per_s": 3.5, "lifetime_ps": 110, "percent_of_heat": 4.9}, {"branch": 1, "at": "q = (1/11, 0, 0)", "equivalent_wavevectors": 4, "frequency_cm-1": 19, "speed_km_per_s": 3.4, "lifetime_ps": 200, "percent_of_heat": 4.7}, {"branch": 3, "at": "q = (1/11, 0, 1/5)", "equivalent_wavevectors": 8, "frequency_cm-1": 50, "speed_km_per_s": 5.4, "lifetime_ps": 34, "percent_of_heat": 3.7}, {"branch": 2, "at": "q = (1/11, 1/11, 1/5)", "equivalent_wavevectors": 8, "frequency_cm-1": 28, "speed_km_per_s": 2.8, "lifetime_ps": 130, "percent_of_heat": 3.2}, {"branch": 1, "at": "q = (1/11, 1/11, 1/5)", "equivalent_wavevectors": 8, "frequency_cm-1": 28, "speed_km_per_s": 2.7, "lifetime_ps": 140, "percent_of_heat": 3.2}], "heat_capacity_weighted_anharmonic_linewidth_percent_of_frequency": 2.7, "cubic_forces_at_classical_thermal_displacements_percent_of_harmonic": 19, "four_phonon_percent_of_heat_carrying_phonons_scattering": 13, "tunnelling_percent_of_conductivity": 1}, "ground_state": {"method": "r²SCAN", "program": "dft", "energy_above_hull_meV_per_atom": 1, "magnetic_order": "none"}, "notes_on_the_results": {"notes": ["The conductivity would be 15% higher without four-phonon scattering, and unchanged in the relaxation-time approximation.", "Our own correction for the longest sound waves, which phono3py's mesh samples poorly, gives 20% of the conductivity.", "Tunnelling isn't calculated again for the mean values without four-phonon scattering, with one isotope of each element and in grains, but is held at 0.12 W/(m K).", "By the fitted force constants, the lowest optical mode at Γ is 83 cm⁻¹, moving the atoms mostly perpendicular to c, with 78% of its kinetic energy on Cu (44% on Cu2 and 34% on Cu1) and 15% on S; and the lowest mode of the waves that double the cell, at q = (1/2, 1/2, 0), is 68 cm⁻¹, with 73% of its kinetic energy on Cu (42% on Cu2 and 31% on Cu1) and 20% on S.", "A separate calculation of its harmonic spectrum, by frozen waves, found no imaginary mode at its own wavevectors."]}, "run_times": {"this_property": ["Drawing of randomly displaced supercells: 1 s on 4 vCPUs (AMD EPYC).", "r²SCAN single point, 52 runs: from 7 s (24 atoms, 32 k-points) to 15 s (40 atoms, 12 k-points) on 16 vCPUs, summing to 8.9 min.", "r²SCAN single point, 130 runs: from 9 s (24 atoms, 12 k-points) to 28 s (32 atoms, 12 k-points) on 4 vCPUs (AMD EPYC), summing to 39 min.", "r²SCAN DFPT permittivity and Born charges with their ground state (8 atoms, 5×5×5 k-mesh, further k-points of its own for the field's response): 34 s on 4 vCPUs (AMD EPYC 9R45).", "phono3py and FourPhonon, phonon Boltzmann transport with three-phonon scattering and randomly sampled four-phonon processes, after a fit of force constants to given forces (8 atoms, 1,210 three-phonon q-points): 3.2 min on 16 vCPUs (Intel Xeon).", "Together these used 5.9 vCPU-hours."]}}